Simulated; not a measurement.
{"formula": "CuZn2", "space_group": "Cmcm", "property": "optical response and colour of a metal", "method": {"name": "r²SCAN", "program": "dft", "known_error": "In our tests on 21 metals, its reflectance near 633 nm missed the measured one by 4 percentage points in the median, but by 19 to 28 in copper, TiN and AuAl₂, and in an earlier test by 38 in VN."}, "notes": ["The spectrum is that of independent particles, without local fields or spin–orbit coupling. The free electrons' damping isn't calculated, but taken as 0.1 eV. The transitions between bands are smeared by 0.1 eV, and their lifetimes, which would smooth peaks and dips, are left out.", "A reflectance is a flat surface's at normal incidence, and the colour is that of its mirror reflection in daylight. They and ε are means over polarisations. The film is free-standing and has that mean ε, and the sunlight is AM1.5G. The sphere is far smaller than the wavelength, and a value for a range is a mean over photon energy. The dip is the lowest clear local minimum from 390 to 750 nm, and its place is only rough.", "r²SCAN puts the filled d bands of Cu too high, so any transitions from them begin too low, in a true metal by some tenths of an eV.", "The lowest plasmon is taken as the first energy at which ε₁ rises through zero with an ε₂ under 2, or under 5 if that zero is sharp. The strongest peak of energy loss can lie far higher. Over 8 eV ε₁ often grazes zero, so the plasmon can be many eV wide, and another zero could have counted. Its energy hasn't been tested against measurement."], "structure": {"cell": {"a": 8.004, "b": 4.542, "c": 4.258}, "sites": [["Cu", "4c", 0, 0.1697, 0.25], ["Zn", "8g", 0.1632, 0.6758, 0.25]], "relaxed_in": "r²SCAN", "starting_structure": "a calculated one from the Open Quantum Materials Database"}, "values": {"unscreened_plasma_energy_of_free_electrons_eV": 9.23, "least_unscreened_plasma_energy_over_polarisations_eV": 9.16, "polarisation_of_plasmon_and_onset": "none, as they are those of the mean ε", "lowest_plasmon_eV": 12.17, "interband_onset_eV": null, "reflectance_percent": {"450 nm": 59, "550 nm": 34, "633 nm": 80, "650 nm": 82}, "permittivity_at_633_nm": {"ε1": -10, "ε2": 6.3}, "dip_in_reflectance": {"wavelength_nm": 560, "reflectance_percent": 31}, "interband_ε2": {"0.5 eV": 37, "0.75 eV": 9.0, "1 eV": 4.3, "1.25 eV": 2.6, "1.5 eV": 3.3, "2 eV": 5.1, "3 eV": 20, "5 eV": 4.4}, "plasmonic_quality_−ε1/ε2_at_633_nm": 1.6, "colour_CIELAB": {"L*": 76, "a*": 28, "b*": -8, "C*": 29}, "sunlight_absorbed_by_an_opaque_piece_percent": 21, "daylight_through_a_10_nm_film_percent": 42, "width_of_hyperbolic_range_eV": 0.0, "absorption_of_a_small_sphere_in_water_um2_per_um3": {"400 to 700 nm": 16, "700 to 1350 nm": 1.6}, "mean_interband_ε2_from_800_to_2500_nm": 7.6}, "ground_state": {"method": "r²SCAN", "program": "dft", "energy_above_hull_meV_per_atom": 26, "magnetic_order": "none"}, "notes_on_the_results": {"notes": ["The free electrons' plasma energy is 9.23 eV (9.2 along a, 9.3 along b and 9.3 along c). The mean ε₁ first rises through zero at 2.21 eV, but with an ε₂ of 6.9 that is too damped to count as a plasmon. The lowest zero that is sharp, or has little loss, is the plasmon at 12.17 eV. By axis, the lowest plasmons are: 2.18 eV along a, 2.18 eV along b and none under 8 eV along c.", "Up to 8 eV, the mean ε₂ of the transitions between bands has a local peak of 21 at 2.8 eV. It is already over 1 at 0.3 eV, the lowest energy that is looked at, so no onset is given. A clear window, in which it stays under 1 just above the plasmon, is looked for only where the plasmon lies under 5 eV.", "At 633 nm, by axis, ε is −10 + 2.6i along a, −11 + 2.5i along b and −9.5 + 14i along c. Depending on the polarisation, it reflects 87% along a, 89% along b and 65% along c, a contrast of 24 points.", "Between 0.5 and 5 eV, a small sphere of it in water absorbs with its most prominent peak at 2.12 eV, where its cross-section for each volume is 70 μm² per μm³ and ε is −3.5 + 2.3i for the polarisation that absorbs most. By 5 eV that cross-section has risen further, to 99. The sphere's plasmon needs ε₁ near −3.5 and a small ε₂.", "From 2.19 eV to 2.69 eV, ε₁ is negative for one polarisation and positive for another. But to count as hyperbolic it has to be larger in size than ε₂ in both, and no such range is 0.05 eV wide. Within that stretch it comes nearest at 2.20 eV, where ε is 1.1 + 3.3i along a, 1.0 + 3.5i along b and −3.9 + 13i along c."]}, "run_times": {"this_property": ["r²SCAN single point with independent-particle optics (6 atoms, 768 k-points, 384-point k-mesh for the optics, 70 bands, k·p interpolation between the k-points): 65 s on 4 vCPUs (AMD EPYC)."]}}